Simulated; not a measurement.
{"formula": "CaCr4(PO4)4", "space_group": "P1", "property": "refractive index and optical absorption", "method": {"name": "r²SCAN+U by independent particles, moved to HSE06's gap, without excitons, local fields, phonons or spin–orbit coupling", "program": "dft", "known_error": "We have no test on magnets, and in our tests on 54 other crystals with direct gaps over 1.2 eV, it missed the refractive index measured below the gap by 3% on average."}, "notes": ["The onsets share the error of HSE06's gap. In our tests on 44 magnetic insulators of 3d metals, HSE06 missed the measured gap, mostly an edge of absorption, by 0.7 eV on average, and was usually too wide.", "Coordinates of k are in the reciprocal axes of the conventional cell.", "The remaining notes are on the crystal's structure and ground state.", "In our tests on oxides, the gap in r²SCAN with a U missed measured ones by 0.5 eV on average, and was about as often too wide as too narrow.", "r²SCAN+U can choose the wrong magnetic order, or give one to a crystal that really has none."], "caution": "Some of these results are doubtful; see the notes after them.", "structure": {"cell": {"a": 5.5, "b": 6.345, "c": 9.272, "alpha": 76.23, "beta": 82.15, "gamma": 78.3}, "sites": [["Ca", "1a", 0.0188, -0.0084, 0.0037], ["Cr", "1a", 0.0778, 0.4803, 0.0365], ["Cr", "1a", 0.2644, 0.5852, 0.4144], ["Cr", "1a", 0.6192, 0.2815, 0.2408], ["Cr", "1a", 0.8066, 0.3785, 0.6111], ["P", "1a", 0.138, 0.1399, 0.3616], ["P", "1a", 0.2491, 0.2858, 0.7293], ["P", "1a", 0.6364, 0.587, 0.9134], ["P", "1a", 0.7413, 0.7222, 0.2857], ["O", "1a", 0.057, 0.1324, 0.7365], ["O", "1a", 0.1161, 0.4977, 0.6257], ["O", "1a", 0.1386, 0.1934, 0.1867], ["O", "1a", 0.2066, 0.8972, 0.4161], ["O", "1a", 0.2405, 0.3041, 0.8936], ["O", "1a", 0.3308, 0.2633, 0.3975], ["O", "1a", 0.3656, 0.6622, 0.9746], ["O", "1a", 0.5152, 0.2178, 0.6689], ["O", "1a", 0.5443, 0.6089, 0.2438], ["O", "1a", 0.6451, 0.5451, 0.7605], ["O", "1a", 0.6953, 0.9692, 0.2167], ["O", "1a", 0.7619, 0.3663, 0.023], ["O", "1a", 0.7439, 0.6643, 0.4541], ["O", "1a", 0.8254, 0.7331, 0.9257], ["O", "1a", 0.8827, 0.2387, 0.4317], ["O", "1a", 0.9986, 0.6379, 0.2032]], "relaxed_in": "r²SCAN+U (U = 1 eV on Cr)", "starting_structure": "a calculated one from the Materials Project"}, "values": {"refractive_index_at_long_wavelengths": 1.77, "electronic_permittivity": 3.15, "refractive_index_at_589_nm": 1.83, "refractive_index_at_589_nm_by_polarisation": {"nearly perpendicular to the ac plane": 1.79, "at 14° from a": 1.82, "at 7° from c": 1.87}, "birefringence_at_long_wavelengths": 0.041, "birefringence_at_589_nm": 0.074, "abbe_number": null, "onset_of_direct_absorption_at_1_per_μm_eV": 2.77, "onset_above_band_gap_eV": 0.58, "onset_of_direct_absorption_at_10_per_μm_eV": 2.85, "direct_absorption_at_589_nm_per_μm": 0, "efficiency_of_an_ideal_solar_cell_0.5_μm_thick_by_direct_absorption_percent": 6.8}, "ground_state": {"method": "r²SCAN+U", "program": "dft", "energy_above_hull_meV_per_atom": 96, "magnetic_order": "ferrimagnetic"}, "notes_on_the_results": {"notes": ["Every transition is moved up by 1.29 eV, which makes the least direct gap 2.20 eV, as in HSE06. That is also its band gap, to within 0.02 eV.", "The transition across r²SCAN+U's least direct gap, at the zone-boundary point k = (0.5, 0.5, 0.5), is forbidden or nearly so: its Kane energy 2|p|²/m is under 0.01 eV. No transition at that point up to 3.0 eV higher has a mean Kane energy of 1 eV.", "Direct absorption that is under 1 per μm, but can still matter in a thick piece, begins at the least direct gap of 2.20 eV.", "The polarisations' onsets lie close together: their spread, from where one reaches 1 per μm to where all do, is 0.05 eV.", "Up to 9 eV, the mean ε₂, smoothed by 0.1 eV, has peaks of 0.81 at 2.9 eV, 0.54 at 3.3 eV, 0.46 at 4.7 eV and 1.8 at 7.3 eV.", "The mean index rises by 0.0727 from 656 to 486 nm, for an Abbe number of 11.4, which doesn't count, since the crystal absorbs at or near those wavelengths.", "Sunlight (AM1.5G) offers 10.8 mA/cm² above the band gap of 2.19 eV, of which a film 500 nm thick on a mirror, with no reflection at its front, absorbs 4.0. With only the radiative loss of a perfect absorber with that gap, a film's efficiency would be 6.8%. That is as uncertain as the absorption near the edge.", "The shift exceeds the gap that it corrects, so the strength of the absorption near the edge is uncertain. Where that absorption is strong, the index is uncertain too, even at long wavelengths. In a magnet one shift for all transitions is crude, and those within an ion's own shell, which colour many such crystals, are missing."]}, "run_times": {"this_property": ["HSE06 single point with band energies (25 atoms, 24 k-points, bands at 4 k-points, spin-polarised): 81 s on 16 vCPUs (AMD EPYC).", "r²SCAN+U single point with independent-particle optics (25 atoms, 144 k-points, 185 bands, k·p interpolation between the k-points, spin-polarised): 4.3 min on 16 vCPUs (AMD EPYC).", "r²SCAN+U single point with independent-particle optics (25 atoms, 144 k-points, 1 k-point for the optics, 57 empty bands, spin-polarised): 2.6 min on 16 vCPUs (AMD EPYC).", "Together these used 2.2 vCPU-hours."]}}